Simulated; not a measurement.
{"formula": "Mn2CrO4", "space_group": "C2/c", "property": "lattice thermal conductivity", "of": {"temperature_K": 600}, "method": {"name": "the phonons' Boltzmann equation with three-phonon, four-phonon and isotope scattering but none by spins, and wave-like tunnelling between branches, on forces from r²SCAN+U", "program": "The DFT code, phono3py 4.13 and FourPhonon 1.3, with our own scripts for the force constants", "known_error": "In our test of r²SCAN near 300 K on 44 crystals that are bonded in three dimensions, it lay typically 13% above single crystals' measured values and 50% above polycrystals', and one in ten was off by a factor of 2. None of those was a metal or a magnet, or held hydrogen."}, "notes": ["The crystal is taken as perfectly ordered, and any mixing of its elements on one kind of site, as in a solid solution, would usually lower the conductivity, and greatly if their masses differ widely.", "The conductivity is a mean over directions, for the perfect lattice as it is at 0 K, whether or not that survives to this temperature.", "The force constants were fitted to the forces in 100 randomly displaced supercells, with Born charges found by perturbation theory with PBEsol+U, on the crystal as relaxed in that, with a U of 2.8 eV on Cr and 3.9 eV on Mn.", "The strongest bonds set the cubic forces' share, which says little of a loosely held atom.", "The carriers' medians are weighted by the heat that each mode carries, and that of the free path needn't be the product of the other two. These medians follow whichever modes still carry the heat, so more scattering can raise them.", "Branches are counted from the lowest at each wavevector.", "The phonons' mesh has 630 wavevectors, and a listed mode's share of the heat is that of all its equivalent wavevectors together. The modes nearest Γ also stand for the longer waves that the mesh misses, so their shares, and those of the lowest frequencies, depend on the mesh.", "Tunnelling between branches is in the conductivity, and is left out of the shares of the heat and of the medians.", "An element's sites are numbered in the order in which the structure lists them.", "The heat capacity and the diffusivity too are the vibrations' alone.", "Wavevectors q are in the reciprocal axes of the conventional cell.", "The remaining notes are on the crystal's structure and ground state.", "In our tests on oxides, the gap in r²SCAN with a U missed measured ones by 0.5 eV on average, and was about as often too wide as too narrow.", "r²SCAN+U can choose the wrong magnetic order, or give one to a crystal that really has none."], "values": {"conductivity_W_per_m_K": 8.1, "conductivity_by_axis_W_per_m_K": {"a": 8.1, "b": 8.6, "c": 8.4}, "principal_conductivities_W_per_m_K": [7.2, 8.5, 8.6], "isotopically_pure_conductivity_W_per_m_K": 8.1, "conductivity_in_100_nm_grains_W_per_m_K": 5.6, "conductivity_by_axis_within_one_100_nm_grain_W_per_m_K": {"a": 5.6, "b": 5.9, "c": 5.8}, "frequency_below_which_heat_is_carried_in_100_nm_grains_cm-1": {"50%": 93, "90%": 255}, "percent_of_heat_by_the_lowest_three_branches_in_100_nm_grains": 74, "lattice_thermal_diffusivity_mm2_per_s": 2.3, "isochoric_heat_capacity_MJ_per_m3_K": 3.5, "heat_carriers": {"median_free_path_nm": 37, "median_speed_km_per_s": 3.5, "median_lifetime_ps": 9.0, "percent_of_heat_capacity_that_carries_half_the_heat": 0.74}, "frequency_below_which_heat_is_carried_cm-1": {"50%": 77, "90%": 227}, "percent_of_heat_by_frequency_cm-1": {"0 to 50": 26, "50 to 100": 42, "100 to 150": 15, "150 to 200": 3, "200 to 250": 6, "250 to 300": 3, "over 300": 4}, "percent_of_heat_by_branch": {"1": 24, "2": 37, "3": 22, "4": 1, "5": 1, "6": 1, "7 to 42": 15}, "modes_that_carry_the_most_heat": [{"branch": 3, "at": "q = (1/7, 0, −1/9)", "equivalent_wavevectors": 2, "frequency_cm-1": 46, "speed_km_per_s": 6.9, "lifetime_ps": 32, "percent_of_heat": 2.6}, {"branch": 3, "at": "q = (1/7, 1/5, −1/9)", "equivalent_wavevectors": 4, "frequency_cm-1": 75, "speed_km_per_s": 7.0, "lifetime_ps": 13, "percent_of_heat": 2.3}, {"branch": 2, "at": "q = (0, 1/5, 1/9)", "equivalent_wavevectors": 4, "frequency_cm-1": 46, "speed_km_per_s": 3.9, "lifetime_ps": 38, "percent_of_heat": 2.1}, {"branch": 3, "at": "q = (0, 1/5, 0)", "equivalent_wavevectors": 2, "frequency_cm-1": 54, "speed_km_per_s": 6.8, "lifetime_ps": 19, "percent_of_heat": 2.1}, {"branch": 2, "at": "q = (0, 1/5, 0)", "equivalent_wavevectors": 2, "frequency_cm-1": 32, "speed_km_per_s": 4.0, "lifetime_ps": 52, "percent_of_heat": 1.9}, {"branch": 2, "at": "q = (1/7, 0, −1/9)", "equivalent_wavevectors": 2, "frequency_cm-1": 26, "speed_km_per_s": 4.0, "lifetime_ps": 69, "percent_of_heat": 1.9}, {"branch": 3, "at": "q = (1/7, 1/5, 0)", "equivalent_wavevectors": 4, "frequency_cm-1": 82, "speed_km_per_s": 7.0, "lifetime_ps": 10, "percent_of_heat": 1.8}, {"branch": 2, "at": "q = (0, 0, 1/9)", "equivalent_wavevectors": 2, "frequency_cm-1": 31, "speed_km_per_s": 3.7, "lifetime_ps": 66, "percent_of_heat": 1.8}], "heat_capacity_weighted_anharmonic_linewidth_percent_of_frequency": 2.4, "cubic_forces_at_classical_thermal_displacements_percent_of_harmonic": 23, "four_phonon_percent_of_heat_carrying_phonons_scattering": 7, "tunnelling_percent_of_conductivity": 7}, "structure": {"cell": {"a": 8.242, "b": 8.425, "c": 5.975, "beta": 132.25}, "sites": [["Mn", "4c", 0.25, 0.25, 0], ["Mn", "4e", 0, 0.3809, 0.25], ["Cr", "4a", 0, 0, 0], ["O", "8f", 0.0181, 0.2354, -0.001], ["O", "8f", 0.2201, 0.0154, 0.954]], "relaxed_in": "r²SCAN+U (U = 1.7 eV on Mn and 1 eV on Cr)", "starting_structure": "a calculated one from the Materials Project"}, "ground_state": {"method": "r²SCAN+U", "program": "dft", "energy_above_hull_meV_per_atom": 7, "magnetic_order": "antiferromagnetic"}, "notes_on_the_results": {"notes": ["The direction of the lowest principal value lies 13° from the normal to b and c.", "The forces are those of the antiferromagnetic state that was calculated, at 0 K. Its spins or orbitals then have less symmetry than the crystal, so the fit averages the force constants over their domains, and misses the harmonic forces by 2.1%. Heat that the spins carry is left out, and so is their scattering of phonons. That scattering would lower the lattice's part, above all where the spins are disordered. In our test at 300 K, MnF₂, MnO and MnTe, and NiO and Fe₂O₃ with a U, came out at 0.7 to 1.4 times their measured conductivities, but Cr₂O₃ at 3.4 times.", "The conductivity would be 7% higher without four-phonon scattering, and unchanged in the relaxation-time approximation.", "Our own correction for the longest sound waves, which phono3py's mesh samples poorly, gives 13% of the conductivity.", "The grains' walls are taken to scatter every phonon. The conductivity in grains includes 0.58 W/(m K) of tunnelling, which was calculated again with the walls' scattering added to the modes' widths. The values by axis within one grain include tunnelling.", "Tunnelling isn't calculated again for the mean values without four-phonon scattering and with one isotope of each element, but is held at 0.57 W/(m K).", "By the fitted force constants, the lowest optical mode at Γ is 158 cm⁻¹, with 58% of its kinetic energy on Mn (48% on Mn1), 26% on Cr and 17% on O (10% on O1); and the lowest mode of the waves that double the cell, at q = (1/2, 1/2, 0), is 79 cm⁻¹, with 38% of its kinetic energy on Mn (22% on Mn2 and 15% on Mn1), 33% on Cr and 30% on O (15% on O1 and 14% on O2). A mode can be low because its atoms are heavy, so these shares needn't show which atom is held most loosely.", "A separate calculation of its harmonic spectrum, by frozen waves, found no imaginary mode at its own wavevectors."]}, "run_times": {"this_property": ["Drawing of randomly displaced supercells: 1 s on 4 vCPUs (AMD EPYC).", "r²SCAN+U single point, 104 runs (spin-polarised): from 14 s (56 atoms, 2×2×2 k-mesh) to 60 s (70 atoms, 12 k-points) on 16 vCPUs (AMD EPYC), summing to 58 min.", "PBEsol+U single point, 4 runs (14 atoms, spin-polarised): from 12 s (36 k-points, light settings) to 24 s (60 k-points) on 4 vCPUs (AMD EPYC), summing to 72 s.", "PBEsol+U single point (14 atoms, 252 k-points, spin-polarised): 25 s on 16 vCPUs (AMD EPYC).", "PBEsol+U search for the lowest filling of the orbitals, 2 runs (14 atoms, 16 k-points, spin-polarised, light settings): 11 to 13 s each on 4 vCPUs (AMD EPYC).", "PBEsol+U relaxation (14 atoms, 60 k-points, spin-polarised, 5 steps): 16 s on 16 vCPUs (AMD EPYC).", "PBEsol+U single point with band energies, 3 runs (14 atoms, 252 k-points, spin-polarised): from 27 s (bands at 52 k-points) to 36 s (bands at 230 k-points) on 16 vCPUs (AMD EPYC), summing to 90 s.", "PBEsol+U DFPT permittivity and Born charges with their ground state (14 atoms, 144 k-points, further k-points of its own for the field's response, spin-polarised): 97 s on 16 vCPUs (AMD EPYC).", "phono3py and FourPhonon, phonon Boltzmann transport with three-phonon scattering and randomly sampled four-phonon processes, after a fit of force constants to given forces (14 atoms, 630 three-phonon q-points): 7.7 min on 16 vCPUs (AMD EPYC).", "Together these used 19 vCPU-hours."]}}